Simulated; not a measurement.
{"formula": "CaZnOS", "space_group": "Cmc2_1", "property": "spin–orbit splittings at the band edges", "method": {"name": "r²SCAN with spin–orbit coupling", "program": "dft", "known_error": "In our tests on 11 semiconductors with no atom heavier than tellurium, r²SCAN's split-off energies were typically 5% under the measured ones (in Carrier and Wei, arXiv:cond-mat/0403409), while its gaps are usually too narrow, and its spin splittings have had only one test against measurement (Sakano et al., arXiv:1205.3005)."}, "notes": ["The bands, and so the gap, were made self-consistent with spin–orbit coupling, with no atom moved.", "The remaining notes are on the crystal's structure and ground state.", "The gap in r²SCAN is typically 20 to 30% too narrow, by our tests."], "structure": {"cell": {"a": 3.75, "b": 13.137, "c": 5.711}, "sites": [["Ca", "4a", 0, 0.1581, 0], ["Zn", "4a", 0, 0.4357, 0.0911], ["O", "4a", 0, 0.4348, 0.4376], ["S", "4a", 0, 0.1671, 0.495]], "relaxed_in": "r²SCAN", "starting_structure": "a calculated one from the Open Quantum Materials Database"}, "values": {"r²SCAN_gap_without_the_coupling_eV": 3.25, "r²SCAN_gap_with_the_coupling_eV": 3.25, "valence_top_at": "Γ", "conduction_bottom_at": "Γ", "valence_spin_splitting_meV": 0, "valence_spin_splitting_coefficient_α_eV_Å": "under 0.05", "conduction_spin_splitting_meV": 0, "conduction_spin_splitting_coefficient_α_eV_Å": "under 0.05"}, "measured": ["Measured on CaZnSO (P63mc): band gap 4.27 eV (powder, diffuse reflectance).", "Measured on ZnCaOS (hexagonal, P63mc): band gap 3.7 eV.", "Measured on CaZnSO (P63mc): optical gap 4.5 eV (the peak of the host exciton's band, not its onset, at 10 K, by luminescence excitation spectroscopy, on a powder)."], "ground_state": {"method": "r²SCAN", "program": "dft", "energy_above_hull_meV_per_atom": 24, "magnetic_order": "none"}, "notes_on_the_results": {"notes": ["Without the coupling, the valence edge at Γ has three levels within 223 meV. With it, the second pair of levels there lies 214 meV lower than the first, and the third 233 meV lower. The closest fit to one threefold level has a split-off energy of 30 meV. That doesn't count as a value, since unrelated levels can fit so small an energy by chance.", "Without the coupling, the conduction edge isn't a threefold level that lies clear of the other bands, so it gets no split-off energy.", "Spins at the valence edge: the band's two branches lie within 1 meV of each other. Near Γ they have no splitting that is linear in k, or one with a coefficient under 0.05 eV Å. The fit gives about 0.021, which is too small to be resolved here.", "Spins at the conduction edge: the band's two branches lie within 1 meV of each other. Near Γ they have no splitting that is linear in k, or one with a coefficient under 0.05 eV Å. The fit gives about 0.008, which is too small to be resolved here.", "The remaining notes are on the crystal's structure and ground state.", "Another structure of this formula, one from the Materials Project in space group P6_3mc, lies 19 meV per atom below the crystal."]}, "run_times": {"this_property": ["r²SCAN+SOC single point with band energies (8 atoms, 72 k-points, with a search for the band edges over many further k-points): 20 s on 16 vCPUs (AMD EPYC)."]}}